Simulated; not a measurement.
{"formula": "NaV3F10", "space_group": "C2/c", "property": "relaxed structure and formation energy", "method": {"name": "r²SCAN+U (U = 1 eV on V)", "program": "dft", "known_error": "On oxides and halides with a U in our tests, it missed measured formation enthalpies by 0.03 eV per atom and volumes by 1% on average. Its competing phases and elements may have used any of our builds. Put on one zero, their energies agreed within 0.13 meV per atom in nine of ten, but about one magnetic run in fifty ended in another state."}, "notes": ["A learned potential took the relaxation's first steps, and DFT finished it. No distortion of lower symmetry was looked for, except any that an order of spins or orbitals brings, so the crystal may be unstable against one.", "The hull is built from a list of measured and predicted phases of these elements, in the same method. Most of those were relaxed by a learned potential and then loosely by DFT, which in a few left the potential's cell as it was.", "The energies of the metals with a U, and of O₂, F₂ and Cl₂, each have a shift that is fitted to measured formation enthalpies.", "In our tests on fluorides of Cr and Co, the method favoured the metal's higher valence by about 0.2 eV per metal atom, which bears on the energy above the hull.", "A label such as V1 counts that element's sites, in the structure's order.", "The formation energy is relative to bcc Na, V's fitted energy and F₂'s fitted energy.", "In our tests on five chlorides and bromides, the gap in r²SCAN with a U was up to 1.5 eV too narrow. We have tested no fluoride, whose gap may be several eV too narrow.", "r²SCAN+U can choose the wrong magnetic order, or give one to a crystal that really has none.", "With a U, an order of the d orbitals can distort a crystal far more than it really does."], "caution": "Some of these results are doubtful; see the notes after them.", "structure": {"cell": {"a": 7.471, "b": 15.676, "c": 7.473, "beta": 119.98}, "sites": [["Na", "4e", 0, 0.1239, 0.25], ["V", "4e", 0, 0.3744, 0.25], ["V", "4e", 0, 0.6235, 0.25], ["V", "4e", 0, 0.8729, 0.25], ["F", "4e", 0, 0.2587, 0.25], ["F", "4e", 0, 0.5011, 0.25], ["F", "4e", 0, 0.7468, 0.25], ["F", "4e", 0, 0.989, 0.25], ["F", "8f", 0.0899, 0.3797, 0.5406], ["F", "8f", 0.1984, 0.1281, 0.6573], ["F", "8f", 0.2117, 0.1274, 0.0511]], "relaxed_in": "r²SCAN+U (U = 1 eV on V)", "before_relaxation": {"source": "a calculated one from the Alexandria database", "space_group": "Fddd", "origin_choice": 2, "cell": {"a": 7.614, "b": 13.212, "c": 15.958}, "sites": [["Na", "8a", 0.125, 0.125, 0.125], ["V", "8b", 0.125, 0.125, 0.625], ["V", "16g", 0.125, 0.125, 0.3757], ["F", "16f", 0.125, 0.3289, 0.125], ["F", "16g", 0.125, 0.125, 0.2591], ["F", "16g", 0.125, 0.125, 0.5018], ["F", "32h", 0.0658, 0.2729, 0.872]]}}, "values": {"formation_energy_eV_per_atom": -3.177, "energy_above_hull_meV_per_atom": 8, "band_gap_eV": 1.35, "gap_is_direct": false, "least_direct_gap_eV": 1.36, "density_g_per_cm3": 3.2, "volume_Å3_per_atom": 13.54, "magnetic_order": "ferromagnetic", "kind_of_order_is_decided_in_this_method": true, "net_moment_μB_per_formula_unit": 6.0, "dimensions_of_bonding": 3, "is_polar": false, "nearest_neighbours_Å": {"V–F": 1.81, "Na–F": 2.11}, "neighbours": {"Na": "8 F (2 at 2.11 and 6 at 2.64 to 2.66 Å, the nearest two 180° apart) [NaF₈ hexagonal bipyramid]", "V1, V2 and V3": "6 F at 1.81 to 2.00 Å [VF₆ octahedron, uneven bonds, angles 85 to 95°]", "F1 and F4": "1 V at 1.81 to 1.82 Å and 1 Na at 2.11 Å", "F2 and F3": "2 V at 1.92 to 1.99 Å (180° apart)", "F5, F6 and F7": "2 V at 1.91 to 2.00 Å (144 to 146° apart) and 1 Na at 2.64 to 2.66 Å"}, "shortest_distances_of_other_pairs_Å": {"Na–V": 3.74, "V–V": 3.74}, "lowest_mixture_of_other_formulas": [{"formula": "VF3", "space_group": "R-3c", "share_of_atoms": 0.571, "formation_energy_eV_per_atom": -3.192}, {"formula": "NaVF4", "space_group": "P2_1/c", "share_of_atoms": 0.429, "formation_energy_eV_per_atom": -3.175}], "energy_above_that_mixture_meV_per_atom": 8}, "notes_on_the_results": {"notes": ["The crystal's relaxation began in space group Fddd with 28 atoms in the primitive cell, and didn't keep that symmetry.", "Through its 8 F, Na shares edges with 6 V, and corners with 2 V. Through their 6 F, V1 and V3 each share edges with 2 Na, and corners with 1 Na and 5 V (V–F–V 144 to 180°). Through its 6 F, V2 shares edges with 2 Na, and corners with 6 V (V–F–V 145 to 180°).", "No other structure of this formula was found to lie lower.", "Occupations of the d shells' natural orbitals, out of 1 for each spin, with U = 1 eV on V: V2, majority 0.99, 0.98, 0.21, 0.17, 0.16 and minority 0.18, 0.15, 0.09, 0.06 × 2; V3, majority 0.99, 0.97, 0.23, 0.17, 0.15 and minority 0.19, 0.15, 0.10, 0.07, 0.06; V1, majority 0.99, 0.97, 0.23, 0.17, 0.14 and minority 0.19, 0.15, 0.10, 0.07, 0.06.", "The electrons with a U may settle in several states, and this is the lowest that a search found in this cell. The orbitals with a U have less symmetry than the starting structure, and the atoms were free to follow.", "The band gap is indirect, from a point near k = (0.04, 0.56, 0) to a point near k = (0.44, 0, −0.06). Both edges of the gap belong to the majority spin. The least direct gap within one spin lies at a point near k = (0.33, 0.21, 0.05). Here k is in the reciprocal axes of the conventional cell."]}, "run_times": {"relaxation_and_ground_state": ["The learned potential PET-OMat, first guess at the structure, which DFT may not use (28 atoms): 8 s on 4 vCPUs (Intel Xeon).", "r²SCAN+U single point, 30 runs (28 atoms): from 8 s (20 k-points, light settings) to 2.0 min (32 k-points, spin-polarised, light settings) on 4 vCPUs, summing to 26 min.", "r²SCAN+U single point, 44 runs (spin-polarised): from 5 s (28 atoms, 24 k-points, light settings) to 2.8 min (112 atoms, 12 k-points, light settings) on 16 vCPUs, summing to 21 min.", "r²SCAN+U search for the lowest filling of the orbitals, 3 runs (28 atoms, spin-polarised, light settings): from 21 s (8 k-points) to 6.2 min (2×2×2 k-mesh) on 4 vCPUs, summing to 13 min.", "r²SCAN+U relaxation, 8 runs (28 atoms, spin-polarised): from 23 s (3×3×3 k-mesh, 5 steps) to 2.9 min (5×5×5 k-mesh, 6 steps) on 16 vCPUs, summing to 10 min.", "r²SCAN+U single point with band energies, 2 runs (28 atoms, 5×5×5 k-mesh, spin-polarised): 43 s (bands at 87 k-points) and 69 s (bands at 45 k-points) on 16 vCPUs (Intel Xeon).", "Together these used 11 vCPU-hours."]}}